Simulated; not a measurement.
{"formula": "Mg6ZnIn12", "space_group": "R-3", "property": "orbital make-up of the electronic states", "method": {"name": "r²SCAN, with Löwdin's projections of the states", "program": "our DFT code", "known_error": "In our tests on 61 crystals, our DFT code and VASP agreed within 0.05 eV on a centre and 1 point on a share nine times in ten, but another choice of orbitals often changes a share by 10 to 60% of itself, and typically moves a centre by 0.1 eV, or by 0.3 for an early metal's d and 0.7 for a metal's p."}, "notes": ["Our DFT code projects the states on free atoms' orbitals, made orthogonal by Löwdin's method, and our own script averages over energy, so counts and shares are approximate.", "A shell's centre is the mean energy of the middle 80% of its filled states, over all its element's atoms, and its marks are the means around their 10% and 90% points. Its count includes its share of the bonds, so a formally empty shell has one too.", "In our tests against measurement (in arXiv:1505.05245 and arXiv:2007.11150), r²SCAN put the d states of Zn and Cd 1.6 to 3.2 eV too high.", "Energies are from the Fermi level, and states are counted down to −17 eV. A shell may have gaps between its marks, so its centre is a mean and needn't be a level. Weight in a distant band can pull a mark far out, and the centre too.", "Densities of states are of both spins, and are converged to about 5%, except beside narrow peaks and in dips. Those at the Fermi level are averaged over about 0.1 eV, so beside a steep edge they take in its tail.", "The rest of the states lies in shells that aren't named, such as most elements' outer s, or in no orbital, as between the atoms. Most metals' empty p shells aren't projected on, so their neighbours' counts and shares take in part of that weight.", "These states are calculated without spin–orbit coupling, which would split In 5p."], "structure": {"cell": {"a": 10.722, "c": 13.707}, "sites": [["Mg", "18f", 0.0299, 0.4332, 0.707], ["Zn", "3a", 0, 0, 0], ["In", "18f", 0.0312, 0.1854, 0.8238], ["In", "18f", 0.0537, 0.8541, 0.4039]], "relaxed_in": "r²SCAN", "starting_structure": "a calculated one from the Alexandria database"}, "values": {"filled_shells": {"Zn 3d": {"electrons_per_atom": 10.0, "centre_eV": -7.69, "lower_mark_eV": -7.8, "upper_mark_eV": -7.6}, "In 5s": {"electrons_per_atom": 1.4, "centre_eV": -4.98, "lower_mark_eV": -8.4, "upper_mark_eV": -1.1}, "In 5p": {"electrons_per_atom": 2.2, "centre_eV": -3.21, "lower_mark_eV": -7.2, "upper_mark_eV": -0.6}}, "states_at_the_fermi_level_per_eV_per_atom": 0.42, "mean_states_per_eV_per_atom_in_ranges_from_the_fermi_level": {"−1.5 to 0 eV": 0.4, "−0.3 to 0 eV": 0.46, "0 to 0.3 eV": 0.39, "0 to 1.5 eV": 0.42}, "shares_at_the_fermi_level_percent": {"In 5p": 61, "In 5s": 20, "the rest": 19}, "states_at_the_fermi_level_per_eV_per_atom_of_its_element": {"Zn 3d": 0.01, "In 5s": 0.13, "In 5p": 0.41}}, "ground_state": {"method": "r²SCAN", "program": "our DFT code", "energy_above_hull_meV_per_atom": 70, "magnetic_order": "none"}, "notes_on_the_results": {"notes": ["Within 1.5 eV of the Fermi level the density of states, per eV and atom and averaged over about 0.1 eV, is highest (0.47) at −0.10 eV. Within 1.5 eV of the Fermi level it is lowest (0.35) at −0.50 eV."]}, "run_times": {"this_property": ["Our DFT code, r²SCAN single point with density of states (19 atoms, 5×5×5 k-mesh, 9×9×9 k-mesh for the density of states): 2.1 min on 16 vCPUs (Intel Xeon)."]}}